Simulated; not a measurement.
{"formula": "BaF2", "space_group": "Pnma", "property": "band gap", "method": {"name": "HSE06, without phonons or spin–orbit coupling, but for the values that name the coupling", "program": "dft"}, "notes": ["The remaining notes are on the crystal's structure and ground state.", "A real form can lie above another if it is made at high pressure or temperature. DFT can also misrank two forms, as r²SCAN puts rutile above anatase, and hcp Co above bcc."], "values": {"band_gap_eV": 9.12, "gap_type": "direct", "valence_top_at": "Γ", "conduction_bottom_at": "Γ", "least_direct_gap_eV": 9.12, "band_gap_with_spin_orbit_eV": 9.09}, "measured": ["Measured on BaF2 (cubic fluorite, Fm-3m): band gap 11.0 eV.", "Measured on BaF2 (Fm-3m): band gap 10.5 eV.", "Measured on BaF2 (Fm-3m): band gap 10.6 eV.", "Measured on BaF2 (fluorite, Fm-3m): smallest direct gap 11.0 eV (single crystal, Γ15-Γ1 interband transition, above exciton peak, reflection spectra).", "Measured on BaF2 (Fm-3m): smallest direct gap 11.0 eV (far-UV reflectance)."], "structure": {"cell": {"a": 6.692, "b": 4.042, "c": 7.929}, "sites": [["Ba", "4c", 0.2492, 0.25, 0.1161], ["F", "4c", 0.3578, 0.25, 0.4308], ["F", "4c", 0.4699, 0.25, 0.8305]], "relaxed_in": "r²SCAN", "starting_structure": "a calculated one from the Materials Project"}, "ground_state": {"method": "r²SCAN", "program": "dft", "energy_above_hull_meV_per_atom": 20, "band_gap_eV": 7.75, "magnetic_order": "none"}, "notes_on_the_results": {"notes": ["The gap with spin–orbit coupling is HSE06's, less the 0.03 eV that the coupling takes from the gap in r²SCAN on this structure.", "The remaining notes are on the crystal's structure and ground state.", "The crystal lies 20 meV per atom above another structure of this formula, a measured one (COD 9009004) in space group Fm-3m."], "on_the_method": {"known_error": "In our tests on 19 halides to which it gave over 6 eV, HSE06 was 2 eV narrower than the measured gap on average."}}, "run_times": {"this_property": ["HSE06 single point (12 atoms, 45 k-points): 10 s on 16 vCPUs (AMD EPYC).", "r²SCAN+SOC single point with band energies (12 atoms, 54 k-points, with a search for the band edges over many further k-points): 13 s on 16 vCPUs (AMD EPYC).", "Together these used 6.1 vCPU-minutes.", "Of these, the runs added for a study of the band edges with spin–orbit coupling (methods run: r²SCAN+SOC) used 3.5 vCPU-minutes.", "A calculation may also rest on runs that weren't added for it."]}}